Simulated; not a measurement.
{"formula": "TiAg2", "space_group": "P6/mmm", "property": "electric field gradients and quadrupole couplings", "method": {"name": "r²SCAN", "program": "dft", "known_error": "In our tests on 74 crystals, 83 quadrupole couplings of various elements lay typically 10% from the measured ones, and within 25% four times in five, though small ones can be far off."}, "notes": ["The gradients are for atoms at rest. Vzz is the tensor's principal value of largest size. A coupling is the size of eQVzz/h, for the isotope's tabulated quadrupole moment Q (Stone, IAEA, INDC(NDS)-0833, 2021)."], "caution": "Some of these results are doubtful; see the notes after them.", "values": {"sites": {"Ti": {"Vzz_1e21_V_per_m2": -0.45, "asymmetry": 0.0, "Vzz_axis": "along c (towards a neighbouring Ti)", "isotope": "49Ti", "quadrupole_coupling_size_MHz": 2.67, "highest_NQR_line_MHz": 0.573}, "Ag": {"Vzz_1e21_V_per_m2": 5.58, "asymmetry": 0.0}}}, "structure": {"cell": {"a": 4.659, "c": 2.703}, "sites": [["Ti", "1a", 0, 0, 0], ["Ag", "2d", "1/3", "2/3", 0.5]], "relaxed_in": "r²SCAN", "starting_structure": "a guess, made by putting other elements into a known structure and scaling its cell"}, "ground_state": {"method": "r²SCAN", "program": "dft", "energy_above_hull_meV_per_atom": 151, "magnetic_order": "none"}, "notes_on_the_results": {"notes": ["At Ag, a coarser mesh of k-points may change the gradient by up to a quarter, or by 0.04 × 10²¹ V/m² where it is small.", "The remaining notes are on the crystal's structure and ground state.", "Another structure of this formula, one from Alexandria in space group P4/nmm, lies 140 meV per atom below the crystal."]}, "run_times": {"this_property": ["r²SCAN single point with electric field gradients (3 atoms, 23,616 k-points): 8 s on 16 vCPUs (AMD EPYC).", "r²SCAN single point with electric field gradients (3 atoms, 9,000 k-points): 24 s on 4 vCPUs (Intel Xeon).", "Together these used 3.7 vCPU-minutes."]}}